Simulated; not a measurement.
{"formula": "GaSiTe4", "space_group": "I-4", "property": "electric field gradients and quadrupole couplings", "method": {"name": "r²SCAN+rVV10", "program": "dft", "known_error": "In our tests on 74 crystals, 83 quadrupole couplings of various elements lay typically 10% from the measured ones, and within 25% four times in five, though small ones can be far off."}, "notes": ["The gradients are for atoms at rest. Vzz is the tensor's principal value of largest size. A coupling is the size of eQVzz/h, for the isotope's tabulated quadrupole moment Q (Stone, IAEA, INDC(NDS)-0833, 2021).", "Spin–orbit coupling is left out, which can move the gradients at and beside Te. In our tests it moved some heavy elements' by next to nothing, and Bi's in Bi₂Se₃ by over half."], "caution": "Some of these results are doubtful; see the notes after them.", "values": {"sites": {"Ga": {"Vzz_1e21_V_per_m2": 1.42, "asymmetry": 0.0, "Vzz_axis": "along c", "isotope": "69Ga", "quadrupole_coupling_size_MHz": 5.88, "highest_NQR_line_MHz": 2.94}, "Si": {"Vzz_1e21_V_per_m2": 0.4, "asymmetry": 0.0}, "Te": {"Vzz_1e21_V_per_m2": -34.6, "asymmetry": 0.94}}}, "structure": {"cell": {"a": 5.926, "c": 10.721}, "sites": [["Ga", "2a", 0, 0, 0], ["Si", "2c", 0, 0.5, 0.25], ["Te", "8g", 0.2262, 0.2356, 0.6253]], "relaxed_in": "r²SCAN+rVV10", "starting_structure": "a calculated one from the Alexandria database"}, "ground_state": {"method": "r²SCAN+rVV10", "program": "dft", "energy_above_hull_meV_per_atom": 85, "magnetic_order": "none"}, "notes_on_the_results": {"notes": ["By Löwdin's projections, Ga's p orbital along the axis of Vzz holds 0.64 electrons, and the two across it 0.66 each on average. These counts move charge from anions to cations, so they compare only between sites with like neighbours, and to about 0.03 electron. In our tests an imbalance of under 0.2 electron followed the gradient poorly.", "At Si and Te, a coarser mesh of k-points may change the gradient by up to a quarter, or by 0.04 × 10²¹ V/m² where it is small.", "Where the asymmetry is near 1, Vzz's sign and axis say little."]}, "run_times": {"this_property": ["r²SCAN+rVV10 single point with electric field gradients, 2 runs (6 atoms): 23 s (972 k-points) and 49 s (2,304 k-points) on 16 vCPUs (Intel Xeon).", "r²SCAN+rVV10 single point (6 atoms, 576 k-points): 78 s on 4 vCPUs (Intel Xeon).", "Together these used 24 vCPU-minutes."]}}